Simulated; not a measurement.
{"formula": "SrNiO3", "space_group": "P6_3/mmc", "property": "point defect", "of": {"defect": "O vacancy"}, "method": {"name": "r²SCAN supercell at one k-point, searched from several starting structures in PBEsol, corrected for its size, and set against HSE06's band edges", "program": "VASP 6.6.1, with our DFT code for the band edges and the permittivity, and pydefect 0.10.1 for the correction", "known_error": "Seven anion vacancies' levels were 0.6 eV from measured ones on average; formation energies were 0.5 eV off for Schottky and Frenkel pairs, nearly all in halides, and a like calculation of neutral oxygen vacancies was 0.8 eV off."}, "notes": ["The host's Ni may turn high-spin beside a defect, which wasn't sought, so lower states may have been missed.", "The remaining notes are on the crystal's structure and ground state.", "The gap in r²SCAN is typically 20 to 30% too narrow, by our tests."], "caution": "Some of these results are doubtful; see the notes after them.", "values": {"stable_charges": null, "transition_levels": null, "formation_energy_with_fermi_level_at_valence_band_top_eV": null, "formation_energy_with_fermi_level_in_mid_gap_eV": null}, "structure": {"cell": {"a": 5.378, "c": 4.735}, "sites": [["Sr", "2c", "1/3", "2/3", 0.25], ["Ni", "2a", 0, 0, 0], ["O", "6h", 0.8461, 0.6922, 0.25]], "relaxed_in": "r²SCAN", "starting_structure": "a calculated one from the Materials Cloud three-dimensional crystals database, as copied in the data set Massive Atomic Diversity"}, "ground_state": {"method": "r²SCAN", "program": "our DFT code", "energy_above_hull_meV_per_atom": 17, "magnetic_order": "none"}, "notes_on_the_results": {"notes": ["By its imaginary polar vibration the perfect crystal would distort at 0 K, and these numbers are for the undistorted form.", "Charges from +2 to −2 were calculated, in a supercell of 80 atoms whose images lie 9.5 Å apart. There, at one mean-value k-point, away from Γ, VASP relaxed nine defect structures with PBEsol, and then, with r²SCAN, the best at each charge that the defect held. A relaxation stops, often at its first step in the second functional, once it is predicted to gain under 4 meV more in the first or 8 meV in the second, and that gain is counted. One that runs out of steps may have up to 50 meV left. The size correction (after Kumagai and Oba) uses a static permittivity taken as 13 to over 200 by axis. In our DFT code's perturbation theory with r²SCAN a polar vibration is imaginary, at 46i cm⁻¹, so the crystal has no static permittivity of its own, and that vibration is taken as real and very soft.", "The band edges are HSE06's, by our DFT code, 3.0 eV apart. Aligned by the mean electrostatic potential, HSE06's valence-band top lies 0.92 eV below r²SCAN's, and its conduction-band bottom 0.50 eV above r²SCAN's, whose gap is 1.62 eV with the supercell's settings. Unless it is said below, a deep level stays put while those edges move, so its depth changes by that edge's shift.", "The defect's levels aren't settled, since at a charge of +1, 0, −1 and −2 the whole cell rearranged. Started from the same rearrangement, the perfect supercell falls by 1.00 eV in PBEsol, so at the search's rough settings the crystal itself isn't stable.", "The study goes on without counting those runs of the defect, so none of the numbers below is settled. That leaves no calculated state at a charge of +1 and −1, though one there may be stable. It may lie far lower, so any formation energy below may be far too high, and any charge beyond those that were calculated is a guess. Started from the distortion around one of the defect's states, the perfect supercell falls by 1.27 eV in PBEsol, and each state's energy may hold a gain of that kind. As the Fermi level rises through the gap, the defect's charge goes from +2 to 0, then −2. (+2/0) isn't settled: at a charge of +1, a state that holds its electron may be missing. Whatever that state's energy, the charges +2 and 0 cross 1.43 eV above the valence-band top and 1.61 eV below the conduction-band bottom. The charge of 0 may not be stable at all, since the state at a charge of +1 may lie lower. (0/−2) isn't settled: at a charge of −1, a state that holds its hole may be missing. Whatever that state's energy, the charges 0 and −2 cross 2.85 eV above the valence-band top and 0.19 eV below the conduction-band bottom. The charge of 0 may not be stable at all, since the state at a charge of −1 may lie lower. At a charge of −2 the electron has a wide orbital made of the band's own states, so that electron's energy is counted from the conduction-band bottom, and moves with it from r²SCAN to HSE06.", "At a charge of +2, its 2 nearest Ni (at first 1.86 Å away) move about 0.05 Å outwards. At a charge of 0, its 2 nearest Ni (at first 1.86 Å away) move about 0.05 Å outwards. At a charge of −2, its 2 nearest Ni (at first 1.86 Å away) move about 0.05 Å inwards.", "Formation energy, not settled: 0.89 eV with the Fermi level in mid-gap (−1.97 eV at the valence-band top and 0.52 eV at the conduction-band bottom), with a chemical potential, counted from the element at 0 K, of −1.08 eV for O, in equilibrium with solid NiO from the Materials Project and solid Sr₉Ni₇O₂₁ from the Materials Project. By these energies the crystal can't form from O₂ at 1000 K and 1 bar (−1.10 eV for O), so the growth that needs the least of that gas is taken, whether or not it is the best. Where the energy is below zero, the defect would form until it had moved the Fermi level.", "At a charge of +1, 0, −1 and −2 at least one starting structure didn't settle, or rearranged the whole cell, and is left out. This method has missed carriers that trap themselves on low-spin Co in its oxides, so it may miss one on Ni here, and a level near a band edge may in truth be deeper. Not every starting structure settled in the search for a distortion that traps an electron at a charge of +2, so a lower state at a charge of +1 may have been missed.", "These further numbers aren't settled. States at a charge of +1, 0, −1 and −2 aren't counted, since the whole cell rearranged. If they are counted, then by r²SCAN's own states, at +2, +1, 0, −1 and −2, (+2/+1) lies 0.29 eV above the valence-band top, (+1/0) lies 1.37 eV below the conduction-band bottom, (0/−1) lies 0.88 eV below the conduction-band bottom, (−1/−2) lies 0.58 eV inside the conduction band and the uncounted state at a charge of −2 misses being stable by 0.58 eV. A carrier in a wide orbital is counted from its band edge there, and moves with it from r²SCAN to HSE06. The energy of so spread an electron depends on the cell. At its one k-point, the perfect crystal's lowest empty level lies 0.03 eV above the conduction-band bottom. A rearranged cell's energy may include the 1.00 eV that the perfect supercell gains too. The formation energy in mid-gap is then −0.16 eV, under the conditions of growth that favour the defect most.", "The remaining notes are on the crystal's structure and ground state.", "The crystal lies 17 meV per atom above another structure of this formula, one from our own calculations in space group Pnma."]}, "run_times": {"this_property": ["Our DFT code, r²SCAN single point (10 atoms, 5×5×5 k-mesh): 12 s on 4 vCPUs (Intel Xeon).", "Our DFT code, HSE06 single point with band energies (10 atoms, 5×5×5 k-mesh, bands at 3 k-points): 34 s on 16 vCPUs (AMD EPYC).", "Our DFT code, r²SCAN single point with band energies (10 atoms, 6×6×6 k-mesh, bands at 4 k-points): 20 s on 4 vCPUs (Intel Xeon).", "Our DFT code, r²SCAN DFPT Γ-point phonons, permittivity and Born charges with their ground state (10 atoms, 150 k-points, further k-points of its own for the field's response): 18 s on 16 vCPUs (AMD EPYC).", "pydefect, finite-size charge corrections, 12 runs: 4 to 6 s each on 4 vCPUs (AMD EPYC), summing to 52 s.", "Its runs, timed or not, include those on the perfect crystal, and any on an element, but not those behind its hull of competing phases."]}}